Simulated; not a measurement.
{"reaction": "[VOCl₂(H₂O)₃] + H⁺ + e⁻ ⇌ [VCl₂(OH)(H₂O)₃]", "what": "Reduction of V(IV) with 2 × chloride, at a net charge of 0, to V(III), with a proton for each electron", "ligand": {"name": "chloride", "as_a_neutral_molecule": "HCl", "SMILES_without_its_movable_protons,_and_with_its_donors_numbered": "[Cl-:1]"}, "about": "An equilibrium in water at 25 °C and infinite dilution, of the sort that decides what wet etches, cleans and polishes dissolve and keep in solution. A complex here has one central atom, and is given in its lowest form found, with whatever number of bound waters that has. Ions and ligands are crossed to fill series, so many of these species would really precipitate, polymerise or react further, or form too slowly to be seen, and none of that is considered.", "series": ["Reduction of M(IV) with 2 × chloride, at a net charge of 0, to M(III), with a proton for each electron", "Reduction of V(IV) with 2 × L, at a net charge of 0, to V(III), with a proton for each electron", "Reduction of V(IV) with n × chloride, at a net charge of +2 − n, to V(III), with a proton for each electron", "Reduction of V(IV) with 2 × chloride, at a net charge of q, to V(III), with a proton for each electron"], "method": {"solvent": "There are two models of the water, both inside a continuum. The fuller one gives each solute 12 explicit outer waters, beyond any that are bound to its centre. The other has no outer waters. The continuum has no hydrogen bonds, and hydrates small or highly charged ions too weakly, so without outer waters a reaction that neutralises charge is often too favourable by many powers of ten.", "structures": "The learned potential OrbMol-v2, with a cheap continuum and corrections from DFT, searched the number of bound waters, the donors, the protons' places, the shape and the conformation. The lowest forms were then relaxed in B3LYP-D4 by PySCF, in C-PCM water with SMD's radii, with def2-SVP on H to F, def2-TZVP on heavier atoms (less the main groups' f functions), and diffuse functions on N, chalcogens and halogens. They were ranked by their free energy in ωB97M-V, the main method, less 8 kJ/mol for each bound water, which is our estimate of its gain from outer waters. The lowest was given outer waters, as were any close second and any likely form with one or two more bound waters, which may last only among outer ones. The lowest of those was then taken, by that method and the potential's vibrations, or by DFT's own where those were in doubt. It's used in every method. The model with no outer waters uses the form from which that cluster was begun, which needn't be its own lowest. Except under its clusters, a species is described below as it is with no outer waters.", "outer_waters": "The learned potential searched about 250 arrangements of the outer waters on that form, and B3LYP-D4 relaxed the whole of the likeliest cluster in which the solute keeps its protons and ligands. Its vibrations are from one-sided differences of DFT's forces, less the potential's estimate of their anharmonic error. A solute X has the chemical potential of X(H₂O)₁₂, less that of (H₂O)₁₂ at a twelfth of the liquid's concentration. One minimum so stands for the liquid's many arrangements. Bound waters may come off as it relaxes, which leaves more than 12 outer ones, and those further ones are subtracted at water's own chemical potential. The solute's conformation isn't searched again among the waters, so it may keep an inner hydrogen bond that they would really open. A free ligand, or an ion with only water's ligands, usually has the mean of two or three independent searches. Any CCSD(T) value with outer waters is ωB97M-V's, plus what CCSD(T) changes in the reaction without them, in which each proton is for this counted as H₃O⁺ less H₂O. There is none if a species has another form among the waters.", "free_energies": "All methods share the terms for nuclear motion: a rigid rotor with B3LYP-D4's unscaled harmonic vibrations, from differences of its forces, with Grimme's free-rotor entropy for modes under about 100 cm⁻¹. Small imaginary wavenumbers, which waters' nearly free turns often give, count as real. The terms include the spin's multiplicity and the symmetry number, which for a complex and its clusters is that of its donors on the nearest ideal polyhedron, halved if it's chiral and its ligand isn't. A linear complex has the whole molecule's, if that is larger. Other forms, conformers and orbital degeneracy aren't counted. Solutes are at 1 mol/L, and water is the pure liquid.", "energies": "Final energies are single points by PySCF, in the def2-TZVPD basis with density fitting, in SMD's continuum of water at 25 °C, with SMD18's radii for Br and I and at least 2 Å for each metal. Elements past Kr have def2's scalar-relativistic core potentials, and there is no other relativity, no spin–orbit coupling and no counterpoise correction. The second continuum is C-PCM, with 1.2 times the van der Waals radii (1.32 Å for H, and at least 2.4 Å for metals) and no surface tensions. The values in a vacuum are on the same structures. There most ions with two or more negative charges don't bind their last electrons, which only the basis holds in. Open shells are unrestricted. Several fillings of the centre's open shell were tried where its levels lie close.", "water": "With outer waters, a water molecule's chemical potential is the step from (H₂O)₁₂ to (H₂O)₁₃, by the means of about 16 searches of each. Without them, it's that of one molecule in the continuum, at 55.34 mol/L.", "electrons": "The electron is at the standard hydrogen electrode, with H₂ gas at 1 bar calculated in the same method.", "properties": "Charges, spins and Wiberg's bond orders are of ωB97M-V's orbitals in SMD, in intrinsic atomic orbitals that are built on the free atoms' Hartree–Fock orbitals. The frontier levels are that calculation's too, where the lowest empty one is often a diffuse state, and the dipole is about the centre of mass.", "tests": "Of 464 species that were searched again with twice the starts, 13 came out over 14 kJ/mol lower with outer waters, which is 2.5 powers of ten in a constant, and 13 as much higher. The largest fall was 25 kJ/mol. Of 925 searches of outer waters on ions that had several, 1 ended over 25 kJ/mol above their middle one, or the lower of two. Such a stray is left out, but wouldn't be noticed in a complex with a ligand, which nearly always has only one. In 189 reactions with no outer waters, ωB97M-V/def2-QZVPPD was 2.9 kJ/mol from the main method on average (4.2% of their free energies' mean size). In 189 reactions with no outer waters, ωB97M-V by Psi4 was 0.9 kJ/mol from the main method on average (1.3% of their free energies' mean size).", "runs": "The runs below include those on rival forms, whose warnings needn't apply to the forms that are used."}, "results": [{"model": "with 12 outer waters", "equation": "[VOCl₂(H₂O)₃] + H⁺ + e⁻ ⇌ [VCl₂(OH)(H₂O)₃]", "known_error": "Against 76 potentials that were measured, or follow from measured constants, ωB97M-V's values with 12 outer waters were 0.20 V off on average (34% of their mean size), with a mean error of +0.12. The other methods' average misses were: PBE0-D3(BJ) 0.19, r²SCAN-D4 0.31, CCSD(T) 0.08 (on 12). Between like-charged cases that differ only in the ion or the ligand, the 104 changes were off by 35% of their measured mean size, and 96% of the 83 of 0.2 V or more had the right sign. Within one oxidation state, the 46 changes were off by 14% of their measured mean size, and 100% of the 35 of 0.2 V or more had the right sign. The check of ωB97M-V, whose marks were 0.3 V, 50% and 85%, was passed. For the 4 with this case's charges, the mean error was +0.08. For the 3 with this ion, the mean error was +0.43. For the 6 with this ligand, the mean error was +0.02, with a standard deviation of 0.19.", "scatter": "Independent searches of one solute's outer waters scatter by about 6 kJ/mol, which here is a standard deviation of about 0.08 in the value.", "standard potential against the hydrogen electrode, in V": {"ωB97M-V": 0.58, "PBE0-D3(BJ)": 0.5, "r²SCAN-D4": 0.05}, "agreement": "The 3 methods agree in sign, and span 0.53, or 91% of ωB97M-V's value. They share the structures and the model of the water, whose errors aren't in that spread."}, {"model": "with no outer waters", "equation": "[VOCl₂(H₂O)₃] + H⁺ + e⁻ ⇌ [VCl₂(OH)(H₂O)₃]", "known_error": "Against 76 potentials that were measured, or follow from measured constants, ωB97M-V's values with no outer waters were 0.47 V off on average (83% of their mean size), with a mean error of +0.43. The other methods' average misses were: PBE0-D3(BJ) 0.36, r²SCAN-D4 0.27, LC-ωPBE-D3(BJ) 0.44, CCSD(T) 0.29 (on 12). Between like-charged cases that differ only in the ion or the ligand, the 104 changes were off by 29% of their measured mean size, and 99% of the 83 of 0.2 V or more had the right sign. Within one oxidation state, the 46 changes were off by 18% of their measured mean size, and 100% of the 35 of 0.2 V or more had the right sign. The check of ωB97M-V, whose marks were 0.3 V, 50% and 85%, was missed. For the 4 with this case's charges, the mean error was +0.25. For the 3 with this ion, the mean error was +0.51. For the 6 with this ligand, the mean error was +0.51, with a standard deviation of 0.38.", "standard potential against the hydrogen electrode, in V": {"ωB97M-V": 0.52, "PBE0-D3(BJ)": 0.43, "r²SCAN-D4": 0.01, "LC-ωPBE-D3(BJ)": 0.49}, "agreement": "The 4 methods agree in sign, and span 0.51, or 98% of ωB97M-V's value. They share the structures and the model of the water, whose errors aren't in that spread.", "in_another_continuum": {"ωB97M-V in C-PCM": 0.52}}], "change_per_unit_of_pH_V": -0.059, "free_energy's_parts_kJ_per_mol, with H₂ as the reductant": {"ωB97M-V energy in a vacuum": -67.0, "ωB97M-V SMD solvation": -6.2, "B3LYP-D4 nuclear motion, with spin and symmetry": 22.7, "total with no outer waters": -50.4, "ωB97M-V change to the model with outer waters": -5.1, "total with 12 outer waters": -55.5}, "species": [{"species": "[VOCl₂(H₂O)₃]", "spin": "doublet", "spins_tried": ["doublet"], "ωB97M-V_⟨S²⟩": 0.768, "coordination_number": 6, "shape": "distorted octahedral", "opposite_each_other": ["Cl and Cl", "H₂O and H₂O", "H₂O and O"], "bonds_to_the_centre": [{"donor": "Cl", "B3LYP-D4_lengths_Å": [2.364, 2.365], "ωB97M-V_bond_orders": [0.53, 0.52]}, {"donor": "O", "B3LYP-D4_lengths_Å": [1.583], "ωB97M-V_bond_orders": [2.11]}, {"donor": "H₂O", "B3LYP-D4_lengths_Å": [2.078, 2.08, 2.344], "ωB97M-V_bond_orders": [0.32, 0.32, 0.14]}], "ωB97M-V_charges_e": {"V": 1.27, "Cl, on average": -0.62, "H₂O, on average": 0.15, "O": -0.49}, "ωB97M-V_spin_on_the_centre": 1.14, "most_positive_proton": {"on": "O", "ωB97M-V_charge_e": 0.44, "B3LYP-D4_bond_length_Å": 0.973}, "ωB97M-V_levels_eV": {"highest filled": -9.674, "lowest empty": 0.223}, "ωB97M-V_dipole_D": 9.66, "ωB97M-V_SMD_solvation_energy_kJ_per_mol": -129.5, "B3LYP-D4_zero_point_energy_kJ_per_mol": 208.3, "symmetry_number": 2, "searched": {"relaxations by the learned potential": 132, "constitutions ranked by DFT": 11, "forms that DFT began to relax": 6}, "other_forms": [{"form": "[VOCl₂(H₂O)₂]", "spin": "doublet", "shape": "square pyramidal", "donors": {"Cl": 2, "H₂O": 2, "O": 1}, "free_energy_above_it_with_no_outer_waters_kJ_per_mol": {"ωB97M-V": 2.2, "PBE0-D3(BJ)": -3.8, "r²SCAN-D4": 0.6, "LC-ωPBE-D3(BJ)": -1.7}}], "B3LYP-D4_harmonic_wavenumbers_cm⁻¹": "87 90 94 119 132 152 155 171 175 197 214 246 256 266 321 352 363 382 444 454 519 622 660 1032 1559 1567 1572 3724 3725 3750 3798 3798 3832", "B3LYP-D4_atoms_Å": "V 0.000 0.000 0.000; Cl -1.123 1.902 -0.846; Cl 0.422 -2.266 0.527; O 0.740 -0.356 -1.911; O -1.201 0.112 1.692; O -1.928 -1.002 -0.881; O 1.296 0.679 0.603; H -1.991 0.676 1.628; H -2.343 -0.529 -1.620; H -1.494 -0.733 2.076; H -1.829 -1.921 -1.175; H 0.304 0.107 -2.647; H 0.831 -1.285 -2.183", "its_clusters_with_outer_waters": [{"hydrogen_bonds_given_to_the_outer_waters": 6, "hydrogen_bonds_taken_from_them": 4, "ωB97M-V_charge_on_them_e": 0.3, "B3LYP-D4_bonds_to_the_centre_Å": {"Cl": [2.404, 2.423], "O": [1.587], "H₂O": [2.02, 2.076, 2.327]}, "ωB97M-V_chemical_potential_less_that_with_no_outer_waters_kJ_per_mol": -10.7}], "the_first_cluster's_B3LYP-D4_atoms_Å": "V 0.000 0.000 0.000; Cl -0.483 2.354 0.026; Cl 0.023 -2.410 -0.249; O 0.281 0.174 -2.050; O -0.905 -0.239 1.790; O -2.207 -0.097 -0.730; O 1.517 0.125 0.449; H -1.435 0.508 2.208; H -2.307 0.366 -1.589; H -1.409 -1.079 2.012; H -2.725 -0.938 -0.817; H -0.323 0.840 -2.454; H 0.090 -0.660 -2.578; O -3.386 3.698 -0.647; H -2.477 3.337 -0.618; H -3.600 3.763 -1.590; O -2.564 -4.112 0.401; H -2.574 -5.081 0.363; H -1.687 -3.836 0.066; O -4.929 -1.607 3.123; H -5.309 -1.335 2.250; H -5.500 -2.316 3.455; O -0.376 -2.012 -3.419; H -1.359 -1.934 -3.518; H -0.261 -2.625 -2.671; O -2.317 -2.347 2.569; H -2.426 -3.050 1.895; H -3.239 -2.080 2.793; O -3.928 -2.176 -1.007; H -3.588 -2.954 -0.512; H -4.646 -1.780 -0.461; O -3.113 -1.783 -3.632; H -3.472 -1.926 -2.726; H -3.326 -0.860 -3.838; O -4.071 1.353 0.687; H -3.361 0.842 0.225; H -4.071 2.215 0.216; O -1.944 1.465 -3.024; H -2.172 2.400 -2.904; H -2.214 1.246 -3.930; O -2.455 1.577 2.916; H -2.930 1.129 3.655; H -3.110 1.603 2.179; O -3.912 0.263 4.872; H -4.324 -0.424 4.297; H -3.355 -0.231 5.493; O -5.704 -0.796 0.635; H -6.637 -0.649 0.420; H -5.267 0.094 0.607"}, {"species": "[VCl₂(OH)(H₂O)₃]", "spin": "triplet", "spins_tried": ["triplet"], "ωB97M-V_⟨S²⟩": 2.012, "coordination_number": 6, "shape": "octahedral", "opposite_each_other": ["Cl and Cl", "H₂O and H₂O", "H₂O and OH"], "bonds_to_the_centre": [{"donor": "Cl", "B3LYP-D4_lengths_Å": [2.376, 2.378], "ωB97M-V_bond_orders": [0.53, 0.53]}, {"donor": "OH", "B3LYP-D4_lengths_Å": [1.837], "ωB97M-V_bond_orders": [0.89]}, {"donor": "H₂O", "B3LYP-D4_lengths_Å": [2.123, 2.127, 2.22], "ωB97M-V_bond_orders": [0.28, 0.28, 0.21]}], "ωB97M-V_charges_e": {"V": 1.3, "Cl, on average": -0.64, "H₂O, on average": 0.14, "OH": -0.45}, "ωB97M-V_spin_on_the_centre": 2.01, "most_positive_proton": {"on": "O", "ωB97M-V_charge_e": 0.435, "B3LYP-D4_bond_length_Å": 0.972}, "ωB97M-V_levels_eV": {"highest filled": -9.249, "lowest empty": 0.059}, "ωB97M-V_dipole_D": 8.5, "ωB97M-V_SMD_solvation_energy_kJ_per_mol": -135.7, "B3LYP-D4_zero_point_energy_kJ_per_mol": 233.0, "symmetry_number": 2, "searched": {"relaxations by the learned potential": 132, "constitutions ranked by DFT": 7, "forms that DFT began to relax": 7}, "other_forms": [{"form": "[VCl₂(OH)(H₂O)₂]", "spin": "triplet", "shape": "trigonal bipyramidal", "donors": {"Cl": 2, "OH": 1, "H₂O": 2}, "free_energy_above_it_with_no_outer_waters_kJ_per_mol": {"ωB97M-V": 14.4, "PBE0-D3(BJ)": 7.7, "r²SCAN-D4": 11.0, "LC-ωPBE-D3(BJ)": 10.8}}], "B3LYP-D4_harmonic_wavenumbers_cm⁻¹": "32 74 83 116 123 134 142 149 176 180 189 213 236 263 297 310 337 368 386 431 442 562 599 628 639 726 1556 1571 1581 3736 3738 3740 3761 3809 3809 3819", "B3LYP-D4_atoms_Å": "V 0.000 0.000 0.000; Cl -0.322 -2.320 0.411; Cl 0.113 2.354 0.303; O -0.849 0.128 2.047; O 0.613 -0.101 -1.729; O 1.973 -0.160 0.768; O -1.984 0.165 -0.749; H -0.556 0.889 2.574; H 1.574 -0.199 -1.821; H -2.480 0.952 -0.470; H 2.161 -0.942 1.313; H -2.566 -0.591 -0.562; H 2.294 0.603 1.278; H -0.715 -0.656 2.605", "its_clusters_with_outer_waters": [{"hydrogen_bonds_given_to_the_outer_waters": 6, "hydrogen_bonds_taken_from_them": 5, "ωB97M-V_charge_on_them_e": 0.3, "B3LYP-D4_bonds_to_the_centre_Å": {"Cl": [2.461, 2.467], "OH": [1.852], "H₂O": [2.033, 2.052, 2.166]}, "ωB97M-V_chemical_potential_less_that_with_no_outer_waters_kJ_per_mol": -15.8}], "the_first_cluster's_B3LYP-D4_atoms_Å": "V 0.000 0.000 0.000; Cl -0.390 -2.429 -0.027; Cl 0.310 2.446 0.086; O -0.893 0.078 1.972; O 0.817 -0.080 -1.660; O 1.736 -0.227 1.070; O -1.897 0.271 -0.679; H -0.672 0.888 2.510; H 0.865 -0.980 -2.022; H -2.337 1.158 -0.518; H 1.916 -1.068 1.561; H -2.575 -0.436 -0.489; H 1.953 0.495 1.729; H -0.700 -0.708 2.536; O -0.449 -2.372 3.107; H -0.644 -2.740 2.220; H -1.052 -2.815 3.724; O -3.346 0.270 5.099; H -3.477 -0.007 4.159; H -2.573 -0.230 5.403; O -3.637 -0.151 2.373; H -4.018 0.742 2.213; H -2.678 -0.032 2.181; O -3.653 -1.633 0.034; H -2.974 -2.311 0.193; H -3.796 -1.210 0.914; O -2.753 2.827 4.403; H -2.896 3.474 5.111; H -2.955 1.935 4.792; O -4.271 2.555 2.136; H -3.797 2.798 2.969; H -5.146 2.967 2.193; O 3.299 -0.455 4.604; H 2.960 -1.191 4.040; H 2.881 -0.585 5.469; O 2.312 1.521 3.006; H 2.645 0.884 3.687; H 1.432 1.825 3.311; O 2.253 -2.261 2.801; H 2.664 -3.108 2.571; H 1.321 -2.465 3.049; O -2.870 2.700 -0.222; H -1.973 3.028 -0.020; H -3.355 2.711 0.639; O -0.343 2.378 3.217; H -1.175 2.651 3.678; H -0.316 2.862 2.370; O 3.951 3.612 2.252; H 4.149 4.119 3.054; H 3.374 2.875 2.561"}], "run_times": ["a search by a learned potential (OrbMol-v2, with a cheap continuum), with single points and forces by B3LYP-D4 in C-PCM water in PySCF, 2 runs (16 to 17 atoms): 264 to 308 s each on 8 vCPUs (AMD EPYC).", "relaxation of the likeliest forms by B3LYP-D4 in C-PCM water, in PySCF, 2 runs (14 to 16 atoms): 464 to 611 s each on 8 vCPUs (Intel Xeon).", "a search by a learned potential (OrbMol-v2, with a cheap continuum), with single points by B3LYP-D4 in C-PCM water in PySCF (3 atoms): 18 s on 8 vCPUs (AMD EPYC).", "relaxation of the likeliest forms by B3LYP-D4 in C-PCM water, in PySCF (3 atoms): 17 s on 4 vCPUs (AMD EPYC).", "vibrations by B3LYP-D4 in C-PCM water, in PySCF, 2 runs (2 to 3 atoms): 5 to 7 s each on 4 vCPUs (AMD EPYC).", "def2-TZVPD single points in PySCF, in four functionals in SMD water, and in ωB97M-V also in C-PCM and a vacuum, 10 runs (2 to 14 atoms): 5 to 507 s each on 4 vCPUs (AMD EPYC).", "vibrations by B3LYP-D4 in C-PCM water, in PySCF, 4 runs (10 to 14 atoms): 124 to 331 s each on 16 vCPUs (AMD EPYC, Intel Xeon).", "a search of outer waters by a learned potential (OrbMol-v2, with a cheap continuum), 2 runs (49 to 50 atoms): 508 to 847 s each on 32 vCPUs (AMD EPYC, Intel Xeon).", "relaxation with outer waters by B3LYP-D4 in C-PCM water, in PySCF, 2 runs (49 to 50 atoms): 1,317 to 1,578 s each on 16 vCPUs (AMD EPYC).", "vibrations with outer waters by B3LYP-D4 in C-PCM water, in PySCF, 6 runs (49 to 50 atoms): 1,530 to 1,880 s each on 32 vCPUs (AMD EPYC, Intel Xeon).", "def2-TZVPD single points in PySCF, in three functionals in SMD water, 2 runs (49 to 50 atoms): 1,476 to 1,542 s each on 16 vCPUs (AMD EPYC).", "relaxation by B3LYP-D4 in C-PCM water, in PySCF (2 atoms): 17 s on 4 vCPUs (AMD EPYC)."]}